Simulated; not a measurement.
{"series": "O between two crystals of Pd3Si-terminated Pd2Si(0001)", "what_changes": "its amount", "about": "These values are gathered from the members' own records, and the series may have further members that aren't given here. A pair of members is compared in the methods that have both. The methods disagree on it if two put it in opposite orders, each by more than any stated margin, and it's otherwise too close to tell if one is within that margin. Signs are counted likewise. A percentage is null where the mean size is within the margin. Agreement between methods doesn't show that they're right.", "quantities": [{"quantity": "the specific resistance at 300 K, in fΩ m²", "methods_and_checks": ["Landauer transmission at zero bias between perfect leads, by plane-wave DFT, with every method on one structure. The value is 1/G − (1/G₁ + 1/G₂)/2, where G₁ and G₂ are the ballistic conductances of the two leads alone. A join with foreign atoms is in the lowest form that was found with the conductors' faces free to rearrange, and not as a process would leave it. Leads of one conductor are aligned or twinned, so their clean join has no ordinary grain boundary and little or no resistance, whereas two conductors' has its own. Its values can differ twofold between nearly tied forms, or between repeats. This method missed its lab check. On sharp joins of 27 pairs of elemental metals, the main method differed from the resistances measured in cold, mostly sputtered multilayers by a factor of 1.8 on average, with 16 too high, and several off by over threefold. A magnet counted by a quarter of the sum of its two spins' resistances. Without the 4 pairs that mix most in those samples the mean factor was 1.6. Where two pairs' measurements differ by over 75%, it ordered them rightly 83% of the time. Through a layer of h-BN it was many orders of magnitude under the one measurement, whose transferred sheet may not have been in clean contact. We found no usable measurement for a conducting liner, a residue or a compound's join."], "members": [{"member": "about 3 O atoms per nm²", "note": "It has 2.8 per nm². From the bottom up, the repeat's layers of atoms around the O are 9 Pd + 3 Si / 9 Pd + 6 Si (over 0.7 Å) / 1 O / 9 Pd + 4 Si + 1 O (over 0.7 Å) / 9 Pd + 5 Si + 1 O (over 1.1 Å) / 9 Pd + 3 Si / 9 Pd + 6 Si, with 1.7, 1.1, 0.9, 1.9, 1.8 and 1.8 Å between their mean heights. The plane there that the fewest bonds between the leads' atoms cross has 66% as many as in the lower crystal, counting a bond as fading from 2.62 to 2.93 Å. In r²SCAN and LAK: a crystal's potential in the slab strays from its bulk's by over 0.15 eV somewhere, so the slab may be too short. Other forms, in r²SCAN: 2.03 (0.00 J/m² higher) and 1.93 (0.04 J/m² higher).", "r²SCAN": 2.0, "PBEsol": 2.0, "LAK": 1.99}, {"member": "about 7.5 O atoms per nm²", "note": "It has 7.4 per nm². From the bottom up, the repeat's layers of atoms around the O are 9 Pd + 3 Si / 9 Pd + 6 Si (over 1.1 Å) / 8 Pd + 2 Si + 1 O / 1 O / 13 Pd + 8 Si + 6 O (over 2.6 Å) / 9 Pd + 5 Si / 9 Pd + 3 Si, with 1.8, 1.8, 0.7, 2.0, 2.8 and 1.7 Å between their mean heights. The plane there that the fewest bonds between the leads' atoms cross has 46% as many as in the lower crystal, counting a bond as fading from 2.62 to 2.93 Å. In r²SCAN, PBEsol and LAK: a crystal's potential in the slab strays from its bulk's by over 0.15 eV somewhere, so the slab may be too short. Other forms, in r²SCAN: 3.65 (0.04 J/m² higher) and 3.51 (0.07 J/m² higher).", "r²SCAN": 3.74, "PBEsol": 3.68, "LAK": 3.77}], "agreement": {"margin": 0.02, "all methods": {"on_each_member's_sign": {"agree": 2, "disagree": 0}, "on_each_pair's_order": {"agree": 1, "disagree": 0}}, "PBEsol against r²SCAN": {"on_each_member's_sign": {"agree": 2, "disagree": 0}, "on_each_pair's_order": {"agree": 1, "disagree": 0}, "mean_difference": -0.03, "mean_absolute_difference_as_percent_of_the_mean_size": 1.0, "mean_absolute_difference_in_changes_between_members_as_percent_of_their_mean_size": 3.4}, "LAK against r²SCAN": {"on_each_member's_sign": {"agree": 2, "disagree": 0}, "on_each_pair's_order": {"agree": 1, "disagree": 0}, "mean_difference": 0.01, "mean_absolute_difference_as_percent_of_the_mean_size": 0.7, "mean_absolute_difference_in_changes_between_members_as_percent_of_their_mean_size": 2.3}}}, {"quantity": "the least work of separation that was found, with the foreign atoms free to take either face, in J/m²", "methods_and_checks": ["Plane-wave DFT, at 0 K, with the other methods as single points. A join with foreign atoms is in the lowest form that was found with the conductors' faces free to rearrange, and not as a process would leave it. Leads of one conductor are aligned or twinned, so their clean join has no ordinary grain boundary and little or no resistance, whereas two conductors' has its own. Its values can differ twofold between nearly tied forms, or between repeats. The work of separation is the least that was found for a cut at the join, with the foreign atoms free to take any place on either face, so a fast crack may need more. The leads' atoms only relax after each such move, though that can rebuild a face. None comes from or goes to the bulk on parting, so the faces keep any vacancies of the join. Works of adhesion missed our lab check, on 12 similar pairs, nearly all with Cu. Clean cells at 0 K differed from the measurements, most of which were made hot, by 99% of their size on average (10 too high)."], "members": [{"member": "about 3 O atoms per nm²", "note": "It has 2.8 per nm². From the bottom up, the repeat's layers of atoms around the O are 9 Pd + 3 Si / 9 Pd + 6 Si (over 0.7 Å) / 1 O / 9 Pd + 4 Si + 1 O (over 0.7 Å) / 9 Pd + 5 Si + 1 O (over 1.1 Å) / 9 Pd + 3 Si / 9 Pd + 6 Si, with 1.7, 1.1, 0.9, 1.9, 1.8 and 1.8 Å between their mean heights. The plane there that the fewest bonds between the leads' atoms cross has 66% as many as in the lower crystal, counting a bond as fading from 2.62 to 2.93 Å. On parting, 1 Pd + 1 Si of the leads moved by over 1 Å (up to 1.5), and the work includes whatever that rebuilding gains.", "r²SCAN": 2.53, "PBEsol": 2.76, "RPBE": 1.73}, {"member": "about 7.5 O atoms per nm²", "note": "It has 7.4 per nm². From the bottom up, the repeat's layers of atoms around the O are 9 Pd + 3 Si / 9 Pd + 6 Si (over 1.1 Å) / 8 Pd + 2 Si + 1 O / 1 O / 13 Pd + 8 Si + 6 O (over 2.6 Å) / 9 Pd + 5 Si / 9 Pd + 3 Si, with 1.8, 1.8, 0.7, 2.0, 2.8 and 1.7 Å between their mean heights. The plane there that the fewest bonds between the leads' atoms cross has 46% as many as in the lower crystal, counting a bond as fading from 2.62 to 2.93 Å. On parting, 4 Si + 1 Pd of the leads moved by over 1 Å (up to 1.9), and the work includes whatever that rebuilding gains.", "r²SCAN": 1.99, "PBEsol": 2.1, "RPBE": 1.3}], "agreement": {"margin": 0.05, "all methods": {"on_each_member's_sign": {"agree": 2, "disagree": 0}, "on_each_pair's_order": {"agree": 1, "disagree": 0}}, "PBEsol against r²SCAN": {"on_each_member's_sign": {"agree": 2, "disagree": 0}, "on_each_pair's_order": {"agree": 1, "disagree": 0}, "mean_difference": 0.17, "mean_absolute_difference_as_percent_of_the_mean_size": 7.5, "mean_absolute_difference_in_changes_between_members_as_percent_of_their_mean_size": 22.2}, "RPBE against r²SCAN": {"on_each_member's_sign": {"agree": 2, "disagree": 0}, "on_each_pair's_order": {"agree": 1, "disagree": 0}, "mean_difference": -0.745, "mean_absolute_difference_as_percent_of_the_mean_size": 33.0, "mean_absolute_difference_in_changes_between_members_as_percent_of_their_mean_size": 20.4}}}]}